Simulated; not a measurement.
{"film": "amorphous In–Ga–Zn oxide (In:Ga:Zn = 5:1:6)", "defect": "one H in an oxygen vacancy", "method": "Plane-wave PAW DFT in VASP 6.6.1, with the potentials In_d, Ga_d_GW, Zn, O and H, at 450 eV, in a periodic amorphous cell of about 72 metal atoms, made self-consistent at the one k-point (¼, ¼, ¼). Each run begins with a rough one in PBEsol, which in a charged cell gives a BRMIX warning, as it starts from neutral atoms. Every run is a single point at a structure that r²SCAN relaxed in our DFT code, in a cell that a learned potential had quenched. A defect's structure is a minimum from a search about one site. It needn't be the lowest there, nor its charge the stable one. The cell has one defect for about 100 O, and a uniform background cancels any charge. Its O are matched to the perfect film's by the least movement, which also names any vacant site, and a distance from the defect is from the nearest of that site and its H. r²SCAN and LAK are meta-GGAs, and HSE06 is a screened hybrid. A quadrupole coupling, as NMR sees it, is C_Q = eQV_zz/h, where V_zz is the largest principal value in size of the electric field gradient at the nucleus, with the atoms at rest and no spin. η is that tensor's asymmetry, from 0 to 1, and near 1 the sign of C_Q means little. Q is 2.85783 for ²H, −25.58 for ¹⁷O, 772 for ¹¹⁵In, 107 for ⁷¹Ga and 122 for ⁶⁷Zn, in mb (Pyykkö, Mol. Phys. 116, 1328, 2018), the last good to 8%. The cores are frozen, so their polarisation is left out. The atoms described are any H, any hydroxyl's O, the nearest metal to any H on metal and, where electrons are trapped, the nearby metal or pair of metals whose spheres gain most s electrons in r²SCAN. Beside an H, those must also match the metals that hold the electrons in our DFT code. If that leaves no O or no metal, the most changed one is added, which is that within 4 Å whose 1s level the defect moves most, up or down. In, Ga and Zn count as bonded to O within 2.65, 2.35 and 2.5 Å, and to H within 2.45, 2.2 and 2.25, and H to O within 1.3.", "film's_making": "The film is modelled by 7 cubic, periodic and stoichiometric cells of 162 atoms, with no surface and no hydrogen of their own. A learned potential cooled each from a melt, at 10 K/ps from 1,900 to 700 K, at no pressure. 1 more of this film's cells was dropped for beginning to crystallise. r²SCAN relaxed the cells to zero pressure, though a cube keeps a shear stress of about 1 GPa, and aged them: it put a vacancy (neutral, and +2) or a proton at each O, or a hydride beside each metal atom, relaxed, undid that and relaxed again, and kept any form that was over 0.04 eV lower with no O–O or metal–metal bond. A wider search can still find lower ones. A sputtered or ALD film isn't made so, and its structure may differ.", "known_errors": "Against PySCF's r²SCAN with all electrons in 11 small molecules, the gradients at In, Ga and Zn were on average 10 to 12% too small with the usual potentials, and 2 to 4% with semicore ones, which free the next s and p shells. With either they were about 4% too small at O, and 3% too large at H. In four cells of amorphous InGaZnO₄, semicore potentials raised In's by 10%, Ga's by 9% and Zn's by 4%. No value here is corrected for that. In five defects' cells with the usual potentials, a cutoff of 600 eV or four k-points moved an element's in r²SCAN by under 1% on average. No larger cell was tried, and no second code has repeated a film.", "lab_check": "Against seven measured couplings of Zn, Ga and O in crystalline oxides and hydroxides, r²SCAN's median miss was 20%, which misses our bar of 15%, LAK's 20% and HSE06's 18%. r²SCAN's were 20 to 26% too small at three Ga, 43% at the one Zn, and up to 17% too large at three O. With semicore potentials, which we tried afterwards, its median miss was 18%. We found none at In or H, or in a film.", "series": "Quadrupole couplings: single H atoms in oxygen vacancies in amorphous In–Ga–Zn oxide (In:Ga:Zn = 5:1:6)", "cell": {"name": "cell 4, site 151", "atoms_with_no_defect": "In30 Ga6 Zn36 O90", "side_Å": 12.75, "film's_density_g/cm³": 6.14}, "charge": "−1", "hydrogen_is": "H on metal", "metals_about_the_vacant_site_in_the_perfect_film": "InGaZn", "atoms_within_4_Å_of_the_defect_or_described_below,_by_their_numbers_in_this_cell,_xyz_in_Å": "the vacant site: 0.19 0.75 0.08; H 161: 0.00 0.00 0.00; Ga 30: 1.38 0.11 -0.79; O 103: 1.08 1.91 1.54; In 29: -0.21 0.23 2.17; O 92: 2.00 1.81 -1.28; O 84: 1.22 -1.01 -2.25; O 108: -1.37 3.12 -0.19; Zn 50: -0.12 3.40 1.17; O 131: 0.05 -2.94 0.29; O 127: 2.97 -0.40 0.03; O 83: -2.15 -1.15 1.76; Zn 57: 0.10 -2.62 -1.64; O 122: 1.42 -0.94 2.66; Zn 48: -1.87 -2.53 0.36; In 2: 3.10 2.32 0.44; O 143: -1.84 -2.24 -1.64; Zn 63: -2.29 -0.53 -2.49; In 9: -0.96 3.15 -2.21; O 88: -2.40 1.46 -2.39; Zn 41: 3.08 -1.19 1.82; O 105: -3.77 -0.26 -0.48; O 76: 0.21 2.03 -3.56; Zn 54: 0.76 0.12 -3.82; Zn 46: -1.10 1.38 4.34", "about_this_form": ["In r²SCAN this form's highest filled level lies over the conduction edge or within 0.3 eV of it, so in a larger cell the band may take its electrons.", "The perfect film here is a lower form of the cell, to which the search for this defect led.", "Its H is bonded as at charge +1, and metals nearby trap the two further electrons. Except in Ga-rich films with no In, such forms nearly always lie over their site's form at +1 in HSE06, even with the Fermi level at the conduction edge."], "nuclei": [{"nucleus": "²H of atom 161", "is": "an H on metal", "neighbours_(and_how_many_O_each_metal_has)": "Ga at 1.59 Å (3 O), In at 2.19 Å (3 O); nearest O at 2.68 and 2.76 Å", "C_Q_MHz": {"r²SCAN": 0.071, "LAK": 0.074, "HSE06": 0.073}, "η": {"r²SCAN": 0.22, "LAK": 0.22, "HSE06": 0.22}}, {"nucleus": "¹⁷O of atom 131", "is": "the most changed O within 4 Å", "neighbours_(and_how_many_O_each_metal_has)": "Zn at 1.95 Å (4 O), Zn at 1.97 Å (4 O), In at 2.03 Å (5 O)", "from_the_defect_Å": 2.95, "in_the_perfect_film": "Zn at 2.03 Å (4 O), Zn at 2.06 Å (4 O), In at 2.11 Å (5 O), In at 2.49 Å (5 O)", "moved_from_there_Å": 0.36, "in_the_perfect_film_in_r²SCAN": {"C_Q_MHz": -2.73, "η": 0.54}, "C_Q_MHz": {"r²SCAN": 4.62, "LAK": 4.29, "HSE06": 4.83}, "η": {"r²SCAN": 0.92, "LAK": 0.91, "HSE06": 0.96}}, {"nucleus": "⁷¹Ga of atom 30", "is": "the nearest metal to an H on metal", "neighbours": "O at 1.86, 1.86 and 1.87 Å; H at 1.59 Å; nearest metal In at 3.06 Å", "from_the_defect_Å": 1.59, "in_the_perfect_film": "O at 1.80, 1.84, 1.85 and 1.86 Å; nearest metal Zn at 3.07 Å", "moved_from_there_Å": 0.33, "in_the_perfect_film_in_r²SCAN": {"C_Q_MHz": 13.1, "η": 0.71}, "C_Q_MHz": {"r²SCAN": -15.6, "LAK": -15.3, "HSE06": -15.6}, "η": {"r²SCAN": 0.59, "LAK": 0.6, "HSE06": 0.62}}, {"nucleus": "¹¹⁵In of atom 29", "is": "a metal with a share of the trapped electrons", "neighbours": "O at 2.07, 2.20 and 2.41 Å; H at 2.19 Å; nearest metal Zn at 2.61 Å", "from_the_defect_Å": 2.18, "in_the_perfect_film": "O at 2.03, 2.05, 2.07, 2.19 and 2.49 Å; nearest metal Zn at 3.10 Å", "moved_from_there_Å": 0.86, "s_electrons_gained_in_r²SCAN": 0.17, "in_the_perfect_film_in_r²SCAN": {"C_Q_MHz": 270, "η": 0.48}, "C_Q_MHz": {"r²SCAN": -287, "LAK": -296, "HSE06": -313}, "η": {"r²SCAN": 0.47, "LAK": 0.42, "HSE06": 0.46}}, {"nucleus": "⁶⁷Zn of atom 46", "is": "a metal with a share of the trapped electrons", "neighbours": "O at 1.98, 1.98 and 1.99 Å; nearest metal In at 2.61 Å", "from_the_defect_Å": 4.49, "in_the_perfect_film": "O at 1.95, 1.96, 1.97 and 1.99 Å; nearest metal Zn at 2.90 Å", "moved_from_there_Å": 0.27, "s_electrons_gained_in_r²SCAN": 0.06, "in_the_perfect_film_in_r²SCAN": {"C_Q_MHz": -16.6, "η": 0.44}, "C_Q_MHz": {"r²SCAN": -7.9, "LAK": -7.7, "HSE06": -7.8}, "η": {"r²SCAN": 0.67, "LAK": 0.89, "HSE06": 0.94}}], "other_atoms_within_4_Å": {"columns": "the atom (and its neighbours), its distance from the defect in Å, C_Q in MHz in the perfect film in r²SCAN, the same here in r²SCAN, LAK and HSE06, and η here in r²SCAN", "rows": ["O 103 (In3Zn, was In2Zn2) 2.06 3.12 -1.60 -1.46 -1.55 0.39", "O 92 (InGaZn) 2.50 5.20 4.96 4.58 5.19 0.07", "O 84 (GaZn3) 2.76 4.16 3.73 3.52 3.85 0.37", "O 108 (In2Zn) 2.85 5.16 3.90 3.57 4.09 0.47", "Zn 50 (4 O) 2.88 -34.3 41.8 42.5 42.2 0.52", "O 127 (InGaZn) 3.00 3.99 3.19 2.95 3.40 0.45", "O 83 (InZn3) 3.01 -2.49 1.45 1.47 1.59 0.70", "Zn 57 (4 O) 3.09 -15.6 -17.4 -17.8 -18.4 0.43", "O 122 (InZn2) 3.16 4.62 4.73 4.36 4.94 0.43", "Zn 48 (4 O) 3.16 19.0 10.7 10.9 11.0 0.92", "In 2 (5 O, was 4 O) 3.33 -200 -278 -276 -291 0.77", "O 143 (InZn3) 3.33 -1.71 -1.47 -1.32 -1.59 0.86", "Zn 63 (4 O) 3.43 20.4 21.9 22.4 22.3 0.78", "In 9 (5 O) 3.52 -240 -217 -215 -230 0.86", "O 88 (In2GaZn, was InGaZn) 3.65 4.33 3.83 3.52 4.01 0.64", "Zn 41 (4 O) 3.77 15.9 18.7 19.2 19.4 0.91", "O 105 (InGaZn) 3.81 -4.68 -4.43 -4.33 -4.58 0.58", "O 76 (In2Zn2) 3.86 4.88 4.76 4.42 5.01 0.59", "Zn 54 (5 O) 3.90 -14.6 -12.9 -13.2 -13.2 0.38"]}, "run_times": ["r²SCAN ground state, with core levels and field gradients, in VASP, 2 runs (162 atoms): 461 to 585 s each on 16 vCPUs (Intel Xeon).", "LAK ground state, with core levels and field gradients, in VASP (162 atoms): 615 s on 16 vCPUs (Intel Xeon).", "HSE06 ground state, with core levels and field gradients, in VASP (162 atoms): 3,144 s on 16 vCPUs (AMD EPYC)."]}